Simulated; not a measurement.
{"formula": "CaLa2B10O19", "space_group": "C2", "property": "barrier to an ion's migration", "of": {"ion": "Ca", "charge": 2, "mechanism": "interstitial", "path": "the easiest"}, "method": {"name": "r²SCAN in a supercell, on paths from nudged elastic bands in the learned potential PET-MAD", "program": "The DFT code, with UPET 0.3.1 and ASE 3.30 for the paths", "known_error": "For insulators' own interstitials we have compared only four barriers with measurements, and plain r²SCAN was 0.2 to 0.4 eV too low for F in three fluorites, and 0.06 for Ag in AgBr; the highest of those barriers is about 1.0 eV."}, "notes": ["The barrier is the least energy, above the lowest form of one isolated interstitial, at which the hops that were found join into an endless path. The energy to make the interstitial, its binding to other defects, and zero-point motion are left out.", "The supercell has 96 atoms and repeats every 9.1 Å, with the crystal's lattice held. The interstitial is made by adding Ca²⁺, against a uniform background charge, so no polaron goes with it.", "The potential's own figures and the hops' lengths come from structures that the learned potential PET-MAD relaxed and DFT didn't. The potential was trained on r²SCAN, and has no notion of charge.", "The search follows a limited number of forms and hops, and can miss a lower path.", "Fixed settings of the search for hops, unless a run says otherwise: BFGS relaxes the defect's forms to 0.015 eV/Å or for 150 steps, whichever comes first. Each hop is first relaxed halfway along, in up to 5 of the roomiest ways past the atoms in between. Only hops that may bear on a barrier, and a few more, get a band, by one of those ways. Another way gets one only if its middle lies below that band's top, so a lower way can be missed. A band starts with 5 to 9 images between its ends, and has springs of 1 eV/Å² and the improved tangent. FIRE moves it to 0.3 eV/Å or for 25 steps, and then, with its top image climbing and looser limits for the others, to 0.04 eV/Å or for 80 steps. A band that passes a resting place is split there. A top image that hasn't settled is then moved on its own, by BFGS. A hop is given up if its ends relax to other places, if over 0.12 eV/Å is left on its top image, or if an atom jumps over 2.2 Å between images. In a larger cell BFGS relaxes each form and saddle to 0.01 eV/Å or for 110 steps, with a saddle kept from moving along its unstable mode, or along its band if none is found. It counts as lost there if its fastest atom's distance to one of its 4 nearest neighbours changes by over 0.3 Å. Any band still running 120 minutes into the search is stopped, and so is any relaxation at 180 minutes.", "Fixed settings of the denser bands in PET-MAD: up to 12 hops that still have no saddle, and may decide the easiest path or the barrier that was asked for, get such bands from two starts, and keep the lower. Those have 7 to 35 images between their ends, whatever number the run has set, and springs of 5 eV/Å². FIRE moves them whole for up to 250 steps, and only then do their top images climb, by BFGS. They are given up 220 minutes into the search, and in this potential the search's other two limits on time are 180 minutes longer than usual.", "Fixed settings of DFT's correction of a hop: it takes up to 10 quasi-Newton steps, which start from the potential's force constants and move no atom over 0.2 Å. They end once the next is predicted to change the energy by under 0.02 eV, or 0.06 after the last that is allowed, and that change is added. A saddle whose first forces reach 0.15 eV/Å (rms) is also tested by a step off it, if any step is left.", "The remaining notes are on the crystal's structure and ground state.", "The gap in r²SCAN is typically 20 to 30% too narrow, by our tests."], "caution": "Some of these results are doubtful; see the notes after them.", "structure": {"cell": {"a": 11.046, "b": 6.572, "c": 9.118, "beta": 91.44}, "sites": [["Ca", "2a", 0, -0.0035, 0], ["La", "4c", 0.1625, 0.184, 0.6417], ["B", "4c", 0.0384, 0.5083, 0.3383], ["B", "4c", 0.0663, 0.877, 0.3735], ["B", "4c", 0.1151, 0.7452, 0.7706], ["B", "4c", 0.1726, 0.1973, 0.2916], ["B", "4c", 0.2325, 0.2059, 0.0285], ["O", "2b", 0, 0.9503, 0.5], ["O", "4c", 0.0164, 0.8937, 0.7539], ["O", "4c", 0.0708, 0.3088, 0.366], ["O", "4c", 0.0728, 0.5389, 0.7231], ["O", "4c", 0.1104, 0.6629, 0.3872], ["O", "4c", 0.1451, 0.1838, 0.1354], ["O", "4c", 0.1488, 0.7398, 0.9273], ["O", "4c", 0.1772, 0.997, 0.363], ["O", "4c", 0.1943, 0.1853, 0.8886], ["O", "4c", 0.2164, 0.8092, 0.6809]], "relaxed_in": "r²SCAN", "starting_structure": "a measured one from the Crystallography Open Database"}, "values": {"barrier_eV": 1.95, "path_crosses_the_crystal": "along b", "hops_calculated_in_DFT": [{"between": "two like interstitial sites", "atoms_move_in_step": false, "atoms_move_by_Å": [3.59, 2.99], "saddle_above_the_lowest_form_eV": 1.95}], "neighbours_of_the_ion_that_moves_farthest": {"at_the_limiting_saddle": "3 O at 2.10 to 2.39 Å and 2 B at 2.58 to 2.69 Å", "nearest_other_atom_there": "O at 2.72 Å", "nearest_O_there_had_they_not_moved": "1.74 to 2.41 Å"}, "by_the_learned_potential_alone": {"barrier_without_size_correction_eV": 1.97, "energies_along_the_limiting_hop_without_size_correction_eV": [0.0, 0.67, 1.52, 1.32, 1.19, 1.43, 1.72, 1.97, 1.5, 0.4, 0.0], "limiting_hop_bows_by_Å": 0.3}}, "ground_state": {"method": "r²SCAN", "program": "dft", "energy_above_hull_meV_per_atom": 0, "magnetic_order": "none"}, "notes_on_the_results": {"notes": ["As the potential relaxes it in this supercell, without DFT, the interstitial is at (0.50, 0.95, 0.00), with 8 O at 2.45 to 2.62 Å, 8 B at 2.89 to 3.33 Å and 2 Ca at 3.21 to 3.73 Å.", "The barrier isn't corrected for the strain between the defect and its periodic copies, which is often worth 0.1 eV. The potential's correction, from a cell of 288 atoms (14.4 Å), wasn't applied, since not every form and saddle could be followed into that cell. By a sum over point charges, the charge's interaction with its copies makes the barrier too high by about 1.1 eV divided by the static permittivity, which wasn't calculated.", "In the potential, and before any correction for the cell's size, the limiting hop has a resting place on the way, 0.78 eV below the saddle.", "On the potential's interstitial and saddle, r²SCAN found forces of 0.12 eV/Å (rms). Relaxing them in r²SCAN moved atoms by up to 0.11 Å. That took 1 step for the interstitial and 1 step for the saddle.", "Of 3 candidate hops, the potential has a finished band for each. With no correction for the cell's size, it has the limiting hop's top at 1.97 eV. The lowest hops that this calculation left to the potential are one in which 2 atoms move together, by 5.53 and 2.99 Å, with its top at 3.09 eV by a path that bows 3.3 Å; one in which 2 atoms move together, by 5.54 and 3.59 Å, at 3.40 eV.", "By the potential alone, on structures that it relaxed and with its size corrections, joining hops into one network in the ab plane takes 1.1 eV more than its own easiest path. That path's saddle has no such correction, and can be 0.2 eV off, or more if it was lost in the larger cell by sliding towards a lower way. As the potential relaxes it, the path of that network's highest hop bows 3.3 Å, so there may be other ways between its ends, which weren't followed.", "No barrier is given for all three directions, since the search in the learned potential found no path in all three directions among the hops of up to 6.3 Å that it screened. Longer hops, and paths by way of any but the lowest few resting places, weren't tried.", "In the supercell the potential has 1.97 eV for the saddle that limits its own easiest path, and on the same structures, with no atom moved, a second potential, PET-OMat, has 1.90 eV."]}, "run_times": {"this_property": ["The learned potential PET-MAD, relaxations and nudged elastic bands for an interstitial's hops, then single points of the smaller cell in PET-OMat (97 atoms, at least 3 paths, minima and saddles relaxed again with 289 atoms): 40 min on 16 vCPUs (AMD EPYC).", "The learned potential PET-MAD, finite-difference Hessian to precondition DFT's steps, 2 runs (97 atoms): 2.3 min each on 4 vCPUs (AMD EPYC).", "r²SCAN single point, 4 runs (97 atoms, 1 k-point, charged cell): 19 to 24 s each on 4 vCPUs (AMD EPYC), summing to 83 s.", "Together these used 11 vCPU-hours."]}}